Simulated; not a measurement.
{"formula": "Ba2Au3Zn4Ga", "space_group": "P-4m2", "property": "electric field gradients and quadrupole couplings", "method": {"name": "r²SCAN", "program": "dft", "known_error": "These runs use's own PAW data, which differ from the ground state's."}, "notes": ["The gradients are for atoms at rest. Vzz is the tensor's principal value of largest size. A coupling is the size of eQVzz/h, for the isotope's tabulated quadrupole moment Q (Stone, IAEA, INDC(NDS)-0833, 2021). A site's number counts its element's sites in the structure's order.", "Spin–orbit coupling is left out, which can move the gradients at and beside Au. In our tests it moved some heavy elements' by next to nothing, and Bi's in Bi₂Se₃ by over half."], "caution": "Some of these results are doubtful; see the notes after them.", "structure": {"cell": {"a": 4.581, "c": 10.726}, "sites": [["Ba", "2g", 0, 0.5, 0.2479], ["Au", "1a", 0, 0, 0], ["Au", "2g", 0, 0.5, 0.6256], ["Zn", "1c", 0.5, 0.5, 0.5], ["Zn", "1d", 0, 0, 0.5], ["Zn", "2g", 0, 0.5, 0.8769], ["Ga", "1b", 0.5, 0.5, 0]], "relaxed_in": "r²SCAN", "starting_structure": "a calculated one from the Alexandria database"}, "values": {"sites": {"Ba": {"Vzz_1e21_V_per_m2": 0.71, "asymmetry": 0.75, "isotope": "137Ba", "quadrupole_coupling_size_MHz": 4.06, "highest_NQR_line_MHz": 2.21}, "Au1": {"Vzz_1e21_V_per_m2": 18.9, "asymmetry": 0.0, "Vzz_axis": "along c", "isotope": "197Au", "quadrupole_coupling_size_MHz": 250, "highest_NQR_line_MHz": 125}, "Au2": {"Vzz_1e21_V_per_m2": -14.1, "asymmetry": 0.19, "Vzz_axis": "along c (towards a neighbouring Zn)", "isotope": "197Au", "quadrupole_coupling_size_MHz": 187, "highest_NQR_line_MHz": 94.1}, "Zn1": {"Vzz_1e21_V_per_m2": 3.17, "asymmetry": 0.0, "isotope": "67Zn", "quadrupole_coupling_size_MHz": 9.37, "highest_NQR_line_MHz": 2.81}, "Zn2": {"Vzz_1e21_V_per_m2": 2.04, "asymmetry": 0.0, "isotope": "67Zn", "quadrupole_coupling_size_MHz": 6.02, "highest_NQR_line_MHz": 1.81}, "Zn3": {"Vzz_1e21_V_per_m2": 1.87, "asymmetry": 0.35, "isotope": "67Zn", "quadrupole_coupling_size_MHz": 5.51, "highest_NQR_line_MHz": 1.62}, "Ga": {"Vzz_1e21_V_per_m2": -5.54, "asymmetry": 0.0, "isotope": "69Ga", "quadrupole_coupling_size_MHz": 22.9, "highest_NQR_line_MHz": 11.5}}}, "ground_state": {"method": "r²SCAN", "program": "dft", "energy_above_hull_meV_per_atom": 38, "magnetic_order": "none"}, "notes_on_the_results": {"notes": ["By Löwdin's projections in the DFT code, Au1's d orbitals hold 9.73 electrons, and dxy + dx²−y² − (dxz + dyz)/2 − dz² is −0.01, with z along the axis of Vzz; Au2's d orbitals hold 9.75 electrons, and dxy + dx²−y² − (dxz + dyz)/2 − dz² is −0.01, with z along the axis of Vzz. These counts move charge from anions to cations, so they compare only between sites with like neighbours, and to about 0.03 electron. A positive imbalance makes Vzz more positive, but uneven p orbitals, which aren't counted, often outweigh it.", "The gradient at Au1 and Au2 is less sure than the known error says. Those of linear gold(I) were 11 to 38% too small, and those of square-planar gold(III) up to 1.9 mm/s off, most of all where the measured one is near zero.", "At Ba, Zn1, Zn2, Zn3 and Ga, a coarser mesh of k-points may change the gradient by up to a quarter, or by 0.04 × 10²¹ V/m² where it is small."]}, "run_times": {"this_property": ["r²SCAN single point with electric field gradients (10 atoms, 1,690 k-points): 2.5 min on 4 vCPUs (Intel Xeon).", "r²SCAN single point with electric field gradients on a coarser k-mesh as a check (10 atoms, 784 k-points): 77 s on 4 vCPUs (Intel Xeon).", "r²SCAN single point (10 atoms, 384 k-points): 43 s on 4 vCPUs (AMD EPYC).", "Together these used 18 vCPU-minutes."]}}